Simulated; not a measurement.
{"formula": "La2CoCu3", "space_group": "Pmm2", "property": "magnetic ground state among collinear orders", "method": {"name": "r²SCAN", "program": "dft", "known_error": "On metals of V to Ni other than oxides and halides in our tests, it told rightly whether a magnet has a net moment or is an antiferromagnet in 82 of 96, made strong magnets' net moments 14% too large on average, and gave moments to 13 of 22 that have no magnetic order. Its competing phases and elements may have used any of our builds. Put on one zero, their energies agreed within 0.13 meV per atom in nine of ten, but about one magnetic run in fifty ended in another state."}, "notes": ["The moments are spins alone, and a site's is that within a sphere whose radius is about 0.4 of its atom's shortest bond.", "A label such as La1 counts that element's sites, in the structure's order.", "r²SCAN puts the magnetic metals Cr, Fe and Co too low in energy beside many of their compounds, so one that has been made can seem unstable, most of all where that element is among its competing phases.", "Plain r²SCAN's moments in the antiferromagnetic metals that we tested were about right where the measured ones are large, but 1 to 2 μB too high where those are about 2 μB or less. Plain r²SCAN also gives moments, small or large, to many metals that have no magnetic order."], "caution": "Some of these results are doubtful; see the notes after them.", "values": {"magnetic_order": "antiferromagnetic", "kind_of_order_is_decided_in_this_method": true, "net_moment_μB_per_formula_unit": 0.0, "site_moments_μB": {"La1": [0.11, -0.11], "La2": [0.1, -0.1], "Co": [1.52, -1.52]}, "list_of_orders": [{"order": "the ground state's order (spins opposed in none of the Co–Co pairs at 3.90 Å, none at 4.39 Å and all at 7.17 Å)", "energy_meV_per_magnetic_atom": -10.9}, {"order": "spins opposed in none of the Co–Co pairs at 3.90 Å, none at 4.39 Å and half at 7.17 Å", "energy_meV_per_magnetic_atom": -0.4}, {"order": "parallel spins", "energy_meV_per_magnetic_atom": 0}, {"order": "spins opposed in none of the Co–Co pairs at 3.90 Å, all at 4.39 Å and all at 7.17 Å", "energy_meV_per_magnetic_atom": 62}, {"order": "spins opposed in all of the Co–Co pairs at 3.90 Å, none at 4.39 Å and none at 7.17 Å", "energy_meV_per_magnetic_atom": 92}]}, "structure": {"cell": {"a": 3.908, "b": 4.368, "c": 7.199}, "sites": [["La", "1a", 0, 0, 0], ["La", "1b", 0, 0.5, 0.4825], ["Co", "1c", 0.5, 0, 0.3167], ["Cu", "1c", 0.5, 0, 0.6545], ["Cu", "1d", 0.5, 0.5, 0.1589], ["Cu", "1d", 0.5, 0.5, 0.8186]], "relaxed_in": "r²SCAN", "starting_structure": "a calculated one from the Alexandria database"}, "ground_state": {"method": "r²SCAN", "program": "dft", "energy_above_hull_meV_per_atom": 76}, "notes_on_the_results": {"notes": ["By their coarse meshes of k-points, the list's energies can be several meV off.", "Spins are parallel out to 5.86 Å, and opposed in all of the Co–Co pairs at 7.20 Å and in none at 7.82 Å. The spins form alternating (001) layers, 7.2 Å apart.", "This is the lowest state found from ten collinear starts. The list's distances and energies, per Co, are from rougher runs with fewer k-points, on the structure relaxed from parallel spins. With the two compared states relaxed and with the full k-points, this state lies 15.2 meV per Co below parallel spins. The list leaves out further states, from +63 up."]}}